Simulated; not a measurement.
{"formula": "BaAu2SnSe4", "space_group": "C222_1", "property": "piezoelectric response", "method": {"name": "r²SCAN+rVV10, from the Berry phases and stresses of strained cells, the Born charges and the vibrations at Γ, at 0 K, with the response to a field in r²SCAN", "program": "dft", "known_error": "In our tests of r²SCAN on three crystals like wurtzite, d₃₃ was 2 to 20% from the measured one, and a soft crystal's coefficients, or those whose electrons' and atoms' parts largely cancel, can be much further off."}, "notes": ["The coefficients are the independent ones of one domain, in Voigt's notation, with x along a and y in the plane of a and b. e is for a held strain, and d for a free crystal. Both change sign in the inverted crystal.", "The values leave out spin–orbit coupling."], "caution": "Some of these results are doubtful; see the notes after them.", "values": {"largest_longitudinal_e_C_per_m2": 0.02, "largest_longitudinal_d_pC_per_N": 1.0, "largest_shear_d_pC_per_N": 5.9, "size_of_hydrostatic_d_pC_per_N": 0.0, "largest_longitudinal_g_mV_m_per_N": 8.2, "largest_thickness_coupling_k2_percent": 0.0, "largest_shear_thickness_coupling_k2_percent": 0.2, "largest_clamped_film_e31f_C_per_m2": 0.07, "largest_harvesting_figure_GPa": 0.05, "e_C_per_m2": {"e14": 0.05, "e25": 0.06, "e36": -0.07}, "d_pC_per_N": {"d14": 5.9, "d25": 3.2, "d36": -4.2}, "elastic_constants_GPa": {"C11": 75.0, "C12": 31.5, "C13": 32.2, "C22": 41.3, "C23": 19.3, "C33": 44.3, "C44": 9.0, "C55": 19.8, "C66": 16.1}}, "structure": {"cell": {"a": 6.977, "b": 11.392, "c": 11.334}, "sites": [["Ba", "4b", 0, 0.2214, 0.25], ["Au", "8c", 0.012, 0.0907, 0.5936], ["Sn", "4a", 0.4893, 0, 0], ["Se", "8c", 0.2081, 0.3185, 0.9999], ["Se", "8c", 0.2221, 0.4871, 0.3144]], "relaxed_in": "r²SCAN+rVV10", "starting_structure": "a guess, made by putting other elements into another crystal's structure, and relaxing or resizing it with learned potentials"}, "ground_state": {"method": "r²SCAN+rVV10", "program": "dft", "energy_above_hull_meV_per_atom": 0, "magnetic_order": "none"}, "notes_on_the_results": {"notes": ["The longitudinal e is largest in size along (x, y, z) = (0.58, 0.58, 0.58), at +0.02 C/m². Of that, −0.03 comes from the electrons with the atoms held, and +0.05 from the atoms' shifts.", "A plate's most nearly longitudinal thickness vibration has a coupling k² of under 0.1%, however the plate is cut. A shear thickness vibration's k² is up to 0.2%, with the normal along (x, y, z) = (0.61, 0.80, 0.00). Its motion is along (x, y, z) = (0.00, 0.00, 1.00), with an e of 0.06 C/m² in size and a stiffness at zero field of 13.0 GPa. The static permittivity along that normal is 12.1.", "In a film that its substrate holds in the plane, the transverse coefficient e₃₁,f, which is the charge on its faces for a stretch in the plane, is up to 0.07 C/m² in size, with the film's normal along (x, y, z) = (0.29, 0.57, 0.77). With that normal, e₃₁,f is −0.07 C/m² for a stretch along (x, y, z) = (0.64, 0.48, −0.60), against +0.05 for one across that. Of the −0.07, −0.03 comes from the electrons with the atoms held, and −0.04 from the atoms' shifts. The harvesting figure e₃₁,f²/ε is under 0.1 GPa.", "In size, the largest longitudinal d is 1.0 pC/N, along (x, y, z) = (0.58, 0.58, 0.58). The largest voltage coefficient g of a plate with electrodes on its faces, which is d over the free crystal's permittivity, both along its normal, is 8.2 mV m/N, along (x, y, z) = (0.55, 0.61, 0.56). The largest shear coefficient of any cut is 5.9 pC/N in size, with the field along a, and the shear in the plane normal to the field. The crystal isn't polar, so an equal pressure on all sides gives no polarisation.", "No total e here reaches 0.1 C/m², and two programs' values can differ by 0.02 C/m², so e and the figures that follow from it are rough.", "The remaining notes are on the crystal's structure and ground state.", "Learned potentials relaxed some other structures of this formula and put them higher, and DFT didn't calculate them, so one may still be lower.", "At its size, the gap in r²SCAN+rVV10 is typically 20 to 40% too narrow, by our tests, and can be under half the real one."]}, "run_times": {"this_property": ["r²SCAN+rVV10 finite-difference Γ-point phonons with their ground state (16 atoms, 48 k-points): 6.8 min on 16 vCPUs (Intel Xeon).", "r²SCAN DFPT permittivity and Born charges with their ground state (16 atoms, 48 k-points, further k-points of its own for the field's response): 3.2 min on 16 vCPUs (Intel Xeon).", "r²SCAN+rVV10 single point with Berry-phase polarisation, 7 runs (16 atoms, 196 k-points): 36 to 97 s each on 16 vCPUs (Intel Xeon), summing to 7.9 min.", "Together these used 4.8 vCPU-hours."]}}